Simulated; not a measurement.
{"material": "amorphous Ti₀.₇La₀.₃O₁.₈₅ on GaN", "family": "amorphous insulators on GaN and silicon carbide", "design": {"channel": "GaN", "host": "Ti", "guest": "La", "share": 0.3, "nitrogen": 0}, "what": "one periodic stack of amorphous Ti₀.₇La₀.₃O₁.₈₅ and GaN(0001), with two interfaces", "formula": "Ga120La12Ti28H18N120O83", "method": "Quenched from the melt with the learned potential PET-MAD, and partly relaxed in r²SCAN with the channel's inner planes held. The barriers use this stack's line-up, HSE06 edges for the channel, and dielectric-dependent PBE0 edges for the vibrating glass. The channel is two mirrored halves, whose backs are capped with hydrogen and face each other across a gap.", "check_against_measurements": {"summary": "Barriers for holes were compared with 18 photoemission values from three groups, mostly of simple oxides on GaN. A change of insulator within one group's values was 0.63 eV off, against 1.03 eV for predicting no change, but among the metal oxides alone it was hardly better than predicting no change. Barriers for electrons failed the same check (1.6 eV off, no better than no change), and oxynitrides, the interface's own dipole and the other properties are unchecked.", "properties": {"barrier for holes": {"bar": "missed, with an error in a change of 0.63 eV, where 0.5 was allowed and predicting no change gives 1.03", "least_change_taken_as_resolved": "0.65 eV"}}, "failed": {"barrier for electrons": "an error in a change of 1.63 eV, against a bar of 0.50 and 1.60 for predicting no change"}}, "known_limit": "Against 12 measured cases on GaN and SiC, ten of this method's conduction edges were within about 0.8 eV, as often high as low. MgO's was about 3 eV too low, and that of an oxide of Al and Ti 1.5 eV too high. So a change in the barrier for electrons between insulators was no better than predicting none.", "caveats": ["By our own rule, a cell is partly crystallised if its cations' strongest Bragg peak is over half a perfect crystal's. Glassy ones have 0.15 to 0.4 of it, and some lie between.", "The hybrid's gaps of these glasses can miss those of real films by about 2 eV either way. Silica's is 9.9 eV against a measured 8.9 (Afanas'ev and Stesmans, 2000), and MgO's barriers on GaN are 2.3 eV for holes and 0.1 for electrons, against a measured 1.2 and 2.8 (Supardan and colleagues, 2019)."], "against_photoemission": "This very pair wasn't compared. In the check's TiO₂ on GaN, the insulator's conduction edge over the channel's valence edge is 0.53 eV above one group's measured value, and the barrier for holes is 0.34 eV above one group's measured value. This design may miss by another amount.", "quench_ps": 13.8, "partly_crystallised": false, "strongest_bragg_peak_of_the_cations": 0.245, "barriers_ev": {"electrons": 1.199, "holes": 0.62}, "r2scan_gap_at_one_k_point_ev": 2.358, "largest_force_left_ev_angstrom": 0.085, "structure_from_learned_potential": {"lattice_angstrom": [[9.567, 5.524, 0.0], [-9.567, 5.524, 0.0], [0.0, 0.0, 46.884]], "sites_fractional": [["Ga", 0.0032, 0.507, 0.5887], ["Ga", 0.1688, 0.8401, 0.5974], ["Ga", 0.0021, 0.0024, 0.5984], ["Ga", 0.1724, 0.336, 0.6], ["Ga", 0.3252, 0.6589, 0.6001], ["Ga", 0.3365, 0.1713, 0.5981], ["Ga", 0.5002, 0.5009, 0.602], ["Ga", 0.6677, 0.8356, 0.5978], ["Ga", 0.5009, 0.0017, 0.5985], ["Ga", 0.6696, 0.3361, 0.5979], ["Ga", 0.8338, 0.6713, 0.5982], ["Ga", 0.8326, 0.1679, 0.598], ["N", 0.169, 0.674, 0.5831], ["N", 0.3359, 0.0041, 0.5844], ["N", 0.1685, 0.1688, 0.5852], ["N", 0.3355, 0.5004, 0.5852], ["N", 0.4953, 0.8305, 0.5864], ["N", 0.5039, 0.3387, 0.5849], ["N", 0.6656, 0.6668, 0.5855], ["N", 0.8352, 0.0036, 0.5841], ["N", 0.6678, 0.1676, 0.5844], ["N", 0.8336, 0.5037, 0.5842], ["N", 0.0002, 0.836, 0.5843], ["N", 0.0027, 0.3372, 0.5854], ["Ga", 0.17, 0.6702, 0.5415], ["Ga", 0.3342, 0.0012, 0.5429], ["Ga", 0.167, 0.1667, 0.5433], ["Ga", 0.3344, 0.5001, 0.5438], ["Ga", 0.4992, 0.8328, 0.5438], ["Ga", 0.5, 0.3347, 0.5434], ["Ga", 0.6653, 0.6658, 0.5436], ["Ga", 0.8336, 0.9999, 0.5429], ["Ga", 0.6665, 0.1664, 0.5429], ["Ga", 0.8307, 0.5003, 0.5418], ["Ga", 1.0, 0.8338, 0.5429], ["Ga", 0.0007, 0.3311, 0.5423], ["N", 0.0, 0.5, 0.5294], ["N", 0.1667, 0.8333, 0.5294], ["N", 0.0, 0.0, 0.5294], ["N", 0.1667, 0.3333, 0.5294], ["N", 0.3333, 0.6667, 0.5294], ["N", 0.3333, 0.1667, 0.5294], ["N", 0.5, 0.5, 0.5294], ["N", 0.6667, 0.8333, 0.5294], ["N", 0.5, 0.0, 0.5294], ["N", 0.6667, 0.3333, 0.5294], ["N", 0.8333, 0.6667, 0.5294], ["N", 0.8333, 0.1667, 0.5294], ["Ga", 0.0, 0.5, 0.4877], ["Ga", 0.1667, 0.8333, 0.4877], ["Ga", 0.0, 0.0, 0.4877], ["Ga", 0.1667, 0.3333, 0.4877], ["Ga", 0.3333, 0.6667, 0.4877], ["Ga", 0.3333, 0.1667, 0.4877], ["Ga", 0.5, 0.5, 0.4877], ["Ga", 0.6667, 0.8333, 0.4877], ["Ga", 0.5, 0.0, 0.4877], ["Ga", 0.6667, 0.3333, 0.4877], ["Ga", 0.8333, 0.6667, 0.4877], ["Ga", 0.8333, 0.1667, 0.4877], ["N", 0.1667, 0.6667, 0.474], ["N", 0.3333, 1.0, 0.474], ["N", 0.1667, 0.1667, 0.474], ["N", 0.3333, 0.5, 0.474], ["N", 0.5, 0.8333, 0.474], ["N", 0.5, 0.3333, 0.474], ["N", 0.6667, 0.6667, 0.474], ["N", 0.8333, 1.0, 0.474], ["N", 0.6667, 0.1667, 0.474], ["N", 0.8333, 0.5, 0.474], ["N", 0.0, 0.8333, 0.474], ["N", 1.0, 0.3333, 0.474], ["Ga", 0.1667, 0.6667, 0.4323], ["Ga", 0.3333, 1.0, 0.4323], ["Ga", 0.1667, 0.1667, 0.4323], ["Ga", 0.3333, 0.5, 0.4323], ["Ga", 0.5, 0.8333, 0.4323], ["Ga", 0.5, 0.3333, 0.4323], ["Ga", 0.6667, 0.6667, 0.4323], ["Ga", 0.8333, 1.0, 0.4323], ["Ga", 0.6667, 0.1667, 0.4323], ["Ga", 0.8333, 0.5, 0.4323], ["Ga", 0.0, 0.8333, 0.4323], ["Ga", 1.0, 0.3333, 0.4323], ["N", 0.0, 0.5, 0.4186], ["N", 0.1667, 0.8333, 0.4186], ["N", 0.0, 0.0, 0.4186], ["N", 0.1667, 0.3333, 0.4186], ["N", 0.3333, 0.6667, 0.4186], ["N", 0.3333, 0.1667, 0.4186], ["N", 0.5, 0.5, 0.4186], ["N", 0.6667, 0.8333, 0.4186], ["N", 0.5, 0.0, 0.4186], ["N", 0.6667, 0.3333, 0.4186], ["N", 0.8333, 0.6667, 0.4186], ["N", 0.8333, 0.1667, 0.4186], ["Ga", 0.0, 0.5, 0.3769], ["Ga", 0.1667, 0.8333, 0.3769], ["Ga", 0.0, 0.0, 0.3769], ["Ga", 0.1667, 0.3333, 0.3769], ["Ga", 0.3333, 0.6667, 0.3769], ["Ga", 0.3333, 0.1667, 0.3769], ["Ga", 0.5, 0.5, 0.3769], ["Ga", 0.6667, 0.8333, 0.3769], ["Ga", 0.5, 0.0, 0.3769], ["Ga", 0.6667, 0.3333, 0.3769], ["Ga", 0.8333, 0.6667, 0.3769], ["Ga", 0.8333, 0.1667, 0.3769], ["N", 0.1667, 0.6667, 0.3632], ["N", 0.3333, 1.0, 0.3632], ["N", 0.1667, 0.1667, 0.3632], ["N", 0.3333, 0.5, 0.3632], ["N", 0.5, 0.8333, 0.3632], ["N", 0.5, 0.3333, 0.3632], ["N", 0.6667, 0.6667, 0.3632], ["N", 0.8333, 1.0, 0.3632], ["N", 0.6667, 0.1667, 0.3632], ["N", 0.8333, 0.5, 0.3632], ["N", 0.0, 0.8333, 0.3632], ["N", 1.0, 0.3333, 0.3632], ["H", 0.3333, 1.0, 0.3415], ["H", 0.1667, 0.1667, 0.3415], ["H", 0.3333, 0.5, 0.3415], ["H", 0.5, 0.8333, 0.3415], ["H", 0.6667, 0.6667, 0.3415], ["H", 0.6667, 0.1667, 0.3415], ["H", 0.8333, 0.5, 0.3415], ["H", 0.0, 0.8333, 0.3415], ["H", 1.0, 0.3333, 0.3415], ["Ga", 0.9977, 0.4989, 0.0016], ["Ga", 0.1632, 0.836, 0.0015], ["Ga", 0.9969, 0.9998, 0.0015], ["Ga", 0.1623, 0.3336, 0.0007], ["Ga", 0.3297, 0.6662, 0.0019], ["Ga", 0.3326, 0.1649, 0.9984], ["Ga", 0.5005, 0.5031, 0.0005], ["Ga", 0.6644, 0.8349, 0.0004], ["Ga", 0.494, 0.9953, 0.0015], ["Ga", 0.6595, 0.3274, 0.9983], ["Ga", 0.8358, 0.6705, 0.9976], ["Ga", 0.8317, 0.1686, 0.0014], ["N", 0.163, 0.6678, 0.0142], ["N", 0.3301, 0.0008, 0.0146], ["N", 0.1667, 0.1671, 0.0128], ["N", 0.3312, 0.499, 0.0137], ["N", 0.498, 0.832, 0.0147], ["N", 0.4974, 0.3339, 0.0129], ["N", 0.6698, 0.6697, 0.013], ["N", 0.8306, 0.0014, 0.0145], ["N", 0.6623, 0.1646, 0.0133], ["N", 0.827, 0.4981, 0.0118], ["N", 0.9963, 0.833, 0.0141], ["N", 0.9974, 0.3325, 0.0153], ["Ga", 0.1663, 0.6669, 0.0558], ["Ga", 0.3329, 0.0006, 0.0557], ["Ga", 0.1674, 0.1668, 0.055], ["Ga", 0.3332, 0.4996, 0.0555], ["Ga", 0.5003, 0.8335, 0.0559], ["Ga", 0.4996, 0.3331, 0.0548], ["Ga", 0.6679, 0.6674, 0.0549], ["Ga", 0.8329, 0.0001, 0.0557], ["Ga", 0.6663, 0.1668, 0.0553], ["Ga", 0.8318, 0.4998, 0.0545], ["Ga", 0.999, 0.8327, 0.0556], ["Ga", 0.9999, 0.333, 0.0561], ["N", 0.0, 0.5, 0.069], ["N", 0.1667, 0.8333, 0.069], ["N", 0.0, 0.0, 0.069], ["N", 0.1667, 0.3333, 0.069], ["N", 0.3333, 0.6667, 0.069], ["N", 0.3333, 0.1667, 0.069], ["N", 0.5, 0.5, 0.069], ["N", 0.6667, 0.8333, 0.069], ["N", 0.5, 0.0, 0.069], ["N", 0.6667, 0.3333, 0.069], ["N", 0.8333, 0.6667, 0.069], ["N", 0.8333, 0.1667, 0.069], ["Ga", 0.0, 0.5, 0.1108], ["Ga", 0.1667, 0.8333, 0.1108], ["Ga", 0.0, 0.0, 0.1108], ["Ga", 0.1667, 0.3333, 0.1108], ["Ga", 0.3333, 0.6667, 0.1108], ["Ga", 0.3333, 0.1667, 0.1108], ["Ga", 0.5, 0.5, 0.1108], ["Ga", 0.6667, 0.8333, 0.1108], ["Ga", 0.5, 0.0, 0.1108], ["Ga", 0.6667, 0.3333, 0.1108], ["Ga", 0.8333, 0.6667, 0.1108], ["Ga", 0.8333, 0.1667, 0.1108], ["N", 0.1667, 0.6667, 0.1244], ["N", 0.3333, 1.0, 0.1244], ["N", 0.1667, 0.1667, 0.1244], ["N", 0.3333, 0.5, 0.1244], ["N", 0.5, 0.8333, 0.1244], ["N", 0.5, 0.3333, 0.1244], ["N", 0.6667, 0.6667, 0.1244], ["N", 0.8333, 1.0, 0.1244], ["N", 0.6667, 0.1667, 0.1244], ["N", 0.8333, 0.5, 0.1244], ["N", 0.0, 0.8333, 0.1244], ["N", 1.0, 0.3333, 0.1244], ["Ga", 0.1667, 0.6667, 0.1662], ["Ga", 0.3333, 1.0, 0.1662], ["Ga", 0.1667, 0.1667, 0.1662], ["Ga", 0.3333, 0.5, 0.1662], ["Ga", 0.5, 0.8333, 0.1662], ["Ga", 0.5, 0.3333, 0.1662], ["Ga", 0.6667, 0.6667, 0.1662], ["Ga", 0.8333, 1.0, 0.1662], ["Ga", 0.6667, 0.1667, 0.1662], ["Ga", 0.8333, 0.5, 0.1662], ["Ga", 0.0, 0.8333, 0.1662], ["Ga", 1.0, 0.3333, 0.1662], ["N", 0.0, 0.5, 0.1798], ["N", 0.1667, 0.8333, 0.1798], ["N", 0.0, 0.0, 0.1798], ["N", 0.1667, 0.3333, 0.1798], ["N", 0.3333, 0.6667, 0.1798], ["N", 0.3333, 0.1667, 0.1798], ["N", 0.5, 0.5, 0.1798], ["N", 0.6667, 0.8333, 0.1798], ["N", 0.5, 0.0, 0.1798], ["N", 0.6667, 0.3333, 0.1798], ["N", 0.8333, 0.6667, 0.1798], ["N", 0.8333, 0.1667, 0.1798], ["Ga", 0.0, 0.5, 0.2216], ["Ga", 0.1667, 0.8333, 0.2216], ["Ga", 0.0, 0.0, 0.2216], ["Ga", 0.1667, 0.3333, 0.2216], ["Ga", 0.3333, 0.6667, 0.2216], ["Ga", 0.3333, 0.1667, 0.2216], ["Ga", 0.5, 0.5, 0.2216], ["Ga", 0.6667, 0.8333, 0.2216], ["Ga", 0.5, 0.0, 0.2216], ["Ga", 0.6667, 0.3333, 0.2216], ["Ga", 0.8333, 0.6667, 0.2216], ["Ga", 0.8333, 0.1667, 0.2216], ["N", 0.1667, 0.6667, 0.2352], ["N", 0.3333, 1.0, 0.2352], ["N", 0.1667, 0.1667, 0.2352], ["N", 0.3333, 0.5, 0.2352], ["N", 0.5, 0.8333, 0.2352], ["N", 0.5, 0.3333, 0.2352], ["N", 0.6667, 0.6667, 0.2352], ["N", 0.8333, 1.0, 0.2352], ["N", 0.6667, 0.1667, 0.2352], ["N", 0.8333, 0.5, 0.2352], ["N", 0.0, 0.8333, 0.2352], ["N", 1.0, 0.3333, 0.2352], ["H", 0.3333, 1.0, 0.257], ["H", 0.1667, 0.1667, 0.257], ["H", 0.3333, 0.5, 0.257], ["H", 0.5, 0.8333, 0.257], ["H", 0.6667, 0.6667, 0.257], ["H", 0.6667, 0.1667, 0.257], ["H", 0.8333, 0.5, 0.257], ["H", 0.0, 0.8333, 0.257], ["H", 1.0, 0.3333, 0.257], ["O", 0.8724, 0.9624, 0.8587], ["O", 0.2812, 0.3806, 0.7975], ["O", 0.807, 0.9402, 0.6877], ["Ti", 0.4356, 0.6624, 0.7196], ["La", 0.2491, 0.2476, 0.9269], ["Ti", 0.4938, 0.13, 0.9373], ["O", 0.0667, 0.9547, 0.9101], ["O", 0.3782, 0.4566, 0.8506], ["Ti", 0.2752, 0.8116, 0.8309], ["O", 0.2587, 0.6258, 0.6365], ["O", 0.3433, 0.4917, 0.919], ["O", 0.8297, 0.4037, 0.919], ["La", 0.5355, 0.4497, 0.8071], ["La", 0.6739, 0.4922, 0.9262], ["O", 0.101, 0.6709, 0.8259], ["O", 0.4909, 0.0209, 0.7874], ["O", 0.6791, 0.3279, 0.6371], ["Ti", 0.8829, 0.0151, 0.8198], ["O", 0.1044, 0.3297, 0.7475], ["O", 0.1543, 0.8392, 0.9618], ["O", 0.7582, 0.2418, 0.7647], ["O", 0.4599, 0.2461, 0.9049], ["O", 0.345, 0.9625, 0.9152], ["O", 0.807, 0.5787, 0.8183], ["Ti", 0.4813, 0.9456, 0.8893], ["O", 0.8459, 0.3074, 0.8217], ["O", 0.9359, 0.5129, 0.8624], ["La", 0.6651, 0.2966, 0.7252], ["La", 0.6572, 0.6696, 0.6727], ["La", 0.1113, 0.127, 0.7651], ["O", 0.4965, 0.0186, 0.6383], ["O", 0.0371, 0.6203, 0.6723], ["O", 0.3663, 0.6211, 0.76], ["Ti", 0.4664, 0.6428, 0.9384], ["O", 0.1172, 0.7051, 0.9194], ["O", 0.8443, 0.1691, 0.9612], ["Ti", 0.0007, 0.3407, 0.9412], ["Ti", 0.7124, 0.9459, 0.7219], ["La", 0.0152, 0.4022, 0.6589], ["O", 0.7412, 0.0374, 0.808], ["O", 0.9158, 0.9095, 0.7959], ["O", 0.1432, 0.3293, 0.9611], ["Ti", 0.8321, 0.0021, 0.9455], ["Ti", 0.0074, 0.7545, 0.658], ["La", 0.0751, 0.6407, 0.724], ["O", 0.6025, 0.4708, 0.7613], ["O", 0.6418, 0.4133, 0.8648], ["O", 0.2371, 0.7813, 0.7637], ["O", 0.34, 0.6835, 0.9627], ["O", 0.0882, 0.918, 0.7477], ["O", 0.1635, 0.333, 0.6388], ["O", 0.001, 0.4689, 0.9634], ["O", 0.7116, 0.6834, 0.8563], ["Ti", 0.8466, 0.0117, 0.6528], ["Ti", 0.2121, 0.4635, 0.7742], ["O", 0.4509, 0.9772, 0.9627], ["O", 0.4434, 0.5187, 0.703], ["Ti", 0.991, 0.046, 0.8903], ["O", 0.8812, 0.0566, 0.741], ["O", 0.3485, 0.1845, 0.7762], ["O", 0.3625, 0.2235, 0.8372], ["O", 0.5026, 0.2066, 0.6884], ["Ti", 0.9741, 0.5318, 0.901], ["Ti", 0.7244, 0.609, 0.7382], ["O", 0.2386, 0.9465, 0.8162], ["Ti", 0.6967, 0.1762, 0.7983], ["Ti", 0.933, 0.237, 0.7219], ["Ti", 0.5179, 0.1877, 0.6518], ["La", 0.3019, 0.3165, 0.6742], ["O", 0.3846, 0.761, 0.8112], ["O", 0.8088, 0.9188, 0.91], ["O", 0.3052, 0.8001, 0.868], ["O", 0.9709, 0.8222, 0.6903], ["O", 0.5819, 0.2577, 0.8123], ["O", 0.1517, 0.1948, 0.8738], ["Ti", 0.0117, 0.7894, 0.9316], ["Ti", 0.398, 0.1113, 0.8029], ["O", 0.8825, 0.6577, 0.9006], ["O", 0.667, 0.8572, 0.9609], ["O", 0.2343, 0.8767, 0.701], ["O", 0.9162, 0.3937, 0.7134], ["O", 0.8478, 0.1709, 0.6378], ["O", 0.6198, 0.2885, 0.9591], ["Ti", 0.4876, 0.2337, 0.8651], ["O", 0.414, 0.7733, 0.9155], ["O", 0.498, 0.5039, 0.641], ["O", 0.5337, 0.7947, 0.6915], ["O", 0.9887, 0.9952, 0.6379], ["O", 0.8913, 0.634, 0.7522], ["O", 0.1993, 0.139, 0.7103], ["O", 0.9675, 0.9832, 0.9624], ["O", 0.599, 0.6694, 0.9094], ["Ti", 0.6944, 0.8017, 0.8806], ["O", 0.7131, 0.5219, 0.7055], ["O", 0.1668, 0.8494, 0.6367], ["O", 0.8604, 0.681, 0.9572], ["O", 0.3402, 0.1605, 0.9589], ["O", 0.5171, 0.5342, 0.9613], ["O", 0.9888, 0.1644, 0.9183], ["La", 0.348, 0.8081, 0.6674], ["O", 0.845, 0.6707, 0.6376], ["Ti", 0.7995, 0.5756, 0.8555], ["Ti", 0.2175, 0.3035, 0.8395], ["La", 0.0125, 0.7668, 0.7906], ["O", 0.1262, 0.4151, 0.8455], ["O", 0.7333, 0.1193, 0.7108], ["Ti", 0.0066, 0.459, 0.8273], ["O", 0.0241, 0.246, 0.69], ["O", 0.5701, 0.8526, 0.871], ["O", 0.6924, 0.8582, 0.6367], ["O", 0.0543, 0.1687, 0.8158], ["O", 0.0805, 0.4913, 0.7897], ["O", 0.6813, 0.745, 0.7296], ["O", 0.0849, 0.4499, 0.9079], ["La", 0.3095, 0.5891, 0.877], ["Ti", 0.2989, 0.8152, 0.9401], ["O", 0.5391, 0.872, 0.7434], ["Ti", 0.1308, 0.9547, 0.7107], ["Ti", 0.408, 0.8251, 0.7729], ["O", 0.3637, 0.1911, 0.6375], ["O", 0.6027, 0.0862, 0.9132], ["O", 0.2668, 0.6281, 0.7059], ["O", 0.4907, 0.0749, 0.8605]]}, "structure_after_r2scan": {"lattice_angstrom": [[9.567, 5.524, 0.0], [-9.567, 5.524, 0.0], [0.0, 0.0, 46.884]], "sites_fractional": [["Ga", 0.0044, 0.5062, 0.5897], ["Ga", 0.1688, 0.8391, 0.5977], ["Ga", 0.0018, 0.0022, 0.599], ["Ga", 0.1746, 0.3351, 0.6005], ["Ga", 0.3256, 0.6577, 0.5995], ["Ga", 0.3376, 0.1701, 0.598], ["Ga", 0.5013, 0.5007, 0.602], ["Ga", 0.6701, 0.8367, 0.5985], ["Ga", 0.5012, 0.9995, 0.5983], ["Ga", 0.6691, 0.3347, 0.5979], ["Ga", 0.8345, 0.6709, 0.5983], ["Ga", 0.8332, 0.1671, 0.5989], ["N", 0.1691, 0.6737, 0.5829], ["N", 0.3363, 0.0028, 0.5844], ["N", 0.1693, 0.1676, 0.5853], ["N", 0.3363, 0.4992, 0.585], ["N", 0.4969, 0.8294, 0.5862], ["N", 0.5042, 0.3377, 0.5848], ["N", 0.6671, 0.6677, 0.5855], ["N", 0.8364, 0.004, 0.5842], ["N", 0.6684, 0.1664, 0.5845], ["N", 0.8343, 0.5028, 0.5844], ["N", 0.0008, 0.8361, 0.5845], ["N", 0.004, 0.3364, 0.5857], ["Ga", 0.1696, 0.67, 0.5417], ["Ga", 0.3341, 0.0009, 0.5431], ["Ga", 0.167, 0.1666, 0.5436], ["Ga", 0.3344, 0.4997, 0.5438], ["Ga", 0.4996, 0.8326, 0.5439], ["Ga", 0.5001, 0.3347, 0.5435], ["Ga", 0.6655, 0.6661, 0.5439], ["Ga", 0.8338, 0.0, 0.5432], ["Ga", 0.6667, 0.1662, 0.5432], ["Ga", 0.8311, 0.5004, 0.5422], ["Ga", 0.0, 0.8341, 0.5432], ["Ga", 0.0008, 0.3312, 0.5428], ["N", 0.0, 0.5, 0.5294], ["N", 0.1667, 0.8333, 0.5294], ["N", 0.0, 0.0, 0.5294], ["N", 0.1667, 0.3333, 0.5294], ["N", 0.3333, 0.6667, 0.5294], ["N", 0.3333, 0.1667, 0.5294], ["N", 0.5, 0.5, 0.5294], ["N", 0.6667, 0.8333, 0.5294], ["N", 0.5, 0.0, 0.5294], ["N", 0.6667, 0.3333, 0.5294], ["N", 0.8333, 0.6667, 0.5294], ["N", 0.8333, 0.1667, 0.5294], ["Ga", 0.0, 0.5, 0.4877], ["Ga", 0.1667, 0.8333, 0.4877], ["Ga", 0.0, 0.0, 0.4877], ["Ga", 0.1667, 0.3333, 0.4877], ["Ga", 0.3333, 0.6667, 0.4877], ["Ga", 0.3333, 0.1667, 0.4877], ["Ga", 0.5, 0.5, 0.4877], ["Ga", 0.6667, 0.8333, 0.4877], ["Ga", 0.5, 0.0, 0.4877], ["Ga", 0.6667, 0.3333, 0.4877], ["Ga", 0.8333, 0.6667, 0.4877], ["Ga", 0.8333, 0.1667, 0.4877], ["N", 0.1667, 0.6667, 0.474], ["N", 0.3333, 1.0, 0.474], ["N", 0.1667, 0.1667, 0.474], ["N", 0.3333, 0.5, 0.474], ["N", 0.5, 0.8333, 0.474], ["N", 0.5, 0.3333, 0.474], ["N", 0.6667, 0.6667, 0.474], ["N", 0.8333, 1.0, 0.474], ["N", 0.6667, 0.1667, 0.474], ["N", 0.8333, 0.5, 0.474], ["N", 0.0, 0.8333, 0.474], ["N", 1.0, 0.3333, 0.474], ["Ga", 0.1667, 0.6667, 0.4323], ["Ga", 0.3333, 1.0, 0.4323], ["Ga", 0.1667, 0.1667, 0.4323], ["Ga", 0.3333, 0.5, 0.4323], ["Ga", 0.5, 0.8333, 0.4323], ["Ga", 0.5, 0.3333, 0.4323], ["Ga", 0.6667, 0.6667, 0.4323], ["Ga", 0.8333, 1.0, 0.4323], ["Ga", 0.6667, 0.1667, 0.4323], ["Ga", 0.8333, 0.5, 0.4323], ["Ga", 0.0, 0.8333, 0.4323], ["Ga", 1.0, 0.3333, 0.4323], ["N", 0.0, 0.5, 0.4186], ["N", 0.1667, 0.8333, 0.4186], ["N", 0.0, 0.0, 0.4186], ["N", 0.1667, 0.3333, 0.4186], ["N", 0.3333, 0.6667, 0.4186], ["N", 0.3333, 0.1667, 0.4186], ["N", 0.5, 0.5, 0.4186], ["N", 0.6667, 0.8333, 0.4186], ["N", 0.5, 0.0, 0.4186], ["N", 0.6667, 0.3333, 0.4186], ["N", 0.8333, 0.6667, 0.4186], ["N", 0.8333, 0.1667, 0.4186], ["Ga", 0.0, 0.5, 0.3769], ["Ga", 0.1667, 0.8333, 0.3769], ["Ga", 0.0, 0.0, 0.3769], ["Ga", 0.1667, 0.3333, 0.3769], ["Ga", 0.3333, 0.6667, 0.3769], ["Ga", 0.3333, 0.1667, 0.3769], ["Ga", 0.5, 0.5, 0.3769], ["Ga", 0.6667, 0.8333, 0.3769], ["Ga", 0.5, 0.0, 0.3769], ["Ga", 0.6667, 0.3333, 0.3769], ["Ga", 0.8333, 0.6667, 0.3769], ["Ga", 0.8333, 0.1667, 0.3769], ["N", 0.1667, 0.6667, 0.3632], ["N", 0.3333, 1.0, 0.3632], ["N", 0.1667, 0.1667, 0.3632], ["N", 0.3333, 0.5, 0.3632], ["N", 0.5, 0.8333, 0.3632], ["N", 0.5, 0.3333, 0.3632], ["N", 0.6667, 0.6667, 0.3632], ["N", 0.8333, 1.0, 0.3632], ["N", 0.6667, 0.1667, 0.3632], ["N", 0.8333, 0.5, 0.3632], ["N", 0.0, 0.8333, 0.3632], ["N", 1.0, 0.3333, 0.3632], ["H", 0.3333, 1.0, 0.3415], ["H", 0.1667, 0.1667, 0.3415], ["H", 0.3333, 0.5, 0.3415], ["H", 0.5, 0.8333, 0.3415], ["H", 0.6667, 0.6667, 0.3415], ["H", 0.6667, 0.1667, 0.3415], ["H", 0.8333, 0.5, 0.3415], ["H", 0.0, 0.8333, 0.3415], ["H", 1.0, 0.3333, 0.3415], ["Ga", 0.9984, 0.4965, 0.0011], ["Ga", 0.164, 0.8335, 0.001], ["Ga", 0.9973, 0.9978, 0.0015], ["Ga", 0.1623, 0.3312, 0.0003], ["Ga", 0.3305, 0.6637, 0.0017], ["Ga", 0.3331, 0.1622, 0.9985], ["Ga", 0.5017, 0.5008, 0.0003], ["Ga", 0.6647, 0.8326, 0.0002], ["Ga", 0.494, 0.9929, 0.0013], ["Ga", 0.6594, 0.3243, 0.9978], ["Ga", 0.836, 0.6677, 0.9974], ["Ga", 0.8321, 0.1663, 0.001], ["N", 0.1639, 0.6655, 0.0141], ["N", 0.3304, 0.9981, 0.0146], ["N", 0.1671, 0.1652, 0.0129], ["N", 0.3319, 0.4967, 0.0136], ["N", 0.4985, 0.8301, 0.0146], ["N", 0.4982, 0.3317, 0.0129], ["N", 0.6704, 0.6678, 0.013], ["N", 0.8308, 0.9992, 0.0145], ["N", 0.6626, 0.1622, 0.0132], ["N", 0.8275, 0.4955, 0.0117], ["N", 0.997, 0.8306, 0.014], ["N", 0.9977, 0.3303, 0.0152], ["Ga", 0.1663, 0.6667, 0.0556], ["Ga", 0.3328, 0.0002, 0.0556], ["Ga", 0.1674, 0.1668, 0.0549], ["Ga", 0.3332, 0.4992, 0.0553], ["Ga", 0.5004, 0.8333, 0.0558], ["Ga", 0.4998, 0.3329, 0.0547], ["Ga", 0.6681, 0.6673, 0.0548], ["Ga", 0.8328, 1.0, 0.0556], ["Ga", 0.6663, 0.1666, 0.0551], ["Ga", 0.8317, 0.4994, 0.0543], ["Ga", 0.9991, 0.8324, 0.0554], ["Ga", 0.9999, 0.3328, 0.056], ["N", 0.0, 0.5, 0.069], ["N", 0.1667, 0.8333, 0.069], ["N", 0.0, 0.0, 0.069], ["N", 0.1667, 0.3333, 0.069], ["N", 0.3333, 0.6667, 0.069], ["N", 0.3333, 0.1667, 0.069], ["N", 0.5, 0.5, 0.069], ["N", 0.6667, 0.8333, 0.069], ["N", 0.5, 0.0, 0.069], ["N", 0.6667, 0.3333, 0.069], ["N", 0.8333, 0.6667, 0.069], ["N", 0.8333, 0.1667, 0.069], ["Ga", 0.0, 0.5, 0.1108], ["Ga", 0.1667, 0.8333, 0.1108], ["Ga", 0.0, 0.0, 0.1108], ["Ga", 0.1667, 0.3333, 0.1108], ["Ga", 0.3333, 0.6667, 0.1108], ["Ga", 0.3333, 0.1667, 0.1108], ["Ga", 0.5, 0.5, 0.1108], ["Ga", 0.6667, 0.8333, 0.1108], ["Ga", 0.5, 0.0, 0.1108], ["Ga", 0.6667, 0.3333, 0.1108], ["Ga", 0.8333, 0.6667, 0.1108], ["Ga", 0.8333, 0.1667, 0.1108], ["N", 0.1667, 0.6667, 0.1244], ["N", 0.3333, 1.0, 0.1244], ["N", 0.1667, 0.1667, 0.1244], ["N", 0.3333, 0.5, 0.1244], ["N", 0.5, 0.8333, 0.1244], ["N", 0.5, 0.3333, 0.1244], ["N", 0.6667, 0.6667, 0.1244], ["N", 0.8333, 1.0, 0.1244], ["N", 0.6667, 0.1667, 0.1244], ["N", 0.8333, 0.5, 0.1244], ["N", 0.0, 0.8333, 0.1244], ["N", 1.0, 0.3333, 0.1244], ["Ga", 0.1667, 0.6667, 0.1662], ["Ga", 0.3333, 1.0, 0.1662], ["Ga", 0.1667, 0.1667, 0.1662], ["Ga", 0.3333, 0.5, 0.1662], ["Ga", 0.5, 0.8333, 0.1662], ["Ga", 0.5, 0.3333, 0.1662], ["Ga", 0.6667, 0.6667, 0.1662], ["Ga", 0.8333, 1.0, 0.1662], ["Ga", 0.6667, 0.1667, 0.1662], ["Ga", 0.8333, 0.5, 0.1662], ["Ga", 0.0, 0.8333, 0.1662], ["Ga", 1.0, 0.3333, 0.1662], ["N", 0.0, 0.5, 0.1798], ["N", 0.1667, 0.8333, 0.1798], ["N", 0.0, 0.0, 0.1798], ["N", 0.1667, 0.3333, 0.1798], ["N", 0.3333, 0.6667, 0.1798], ["N", 0.3333, 0.1667, 0.1798], ["N", 0.5, 0.5, 0.1798], ["N", 0.6667, 0.8333, 0.1798], ["N", 0.5, 0.0, 0.1798], ["N", 0.6667, 0.3333, 0.1798], ["N", 0.8333, 0.6667, 0.1798], ["N", 0.8333, 0.1667, 0.1798], ["Ga", 0.0, 0.5, 0.2216], ["Ga", 0.1667, 0.8333, 0.2216], ["Ga", 0.0, 0.0, 0.2216], ["Ga", 0.1667, 0.3333, 0.2216], ["Ga", 0.3333, 0.6667, 0.2216], ["Ga", 0.3333, 0.1667, 0.2216], ["Ga", 0.5, 0.5, 0.2216], ["Ga", 0.6667, 0.8333, 0.2216], ["Ga", 0.5, 0.0, 0.2216], ["Ga", 0.6667, 0.3333, 0.2216], ["Ga", 0.8333, 0.6667, 0.2216], ["Ga", 0.8333, 0.1667, 0.2216], ["N", 0.1667, 0.6667, 0.2352], ["N", 0.3333, 1.0, 0.2352], ["N", 0.1667, 0.1667, 0.2352], ["N", 0.3333, 0.5, 0.2352], ["N", 0.5, 0.8333, 0.2352], ["N", 0.5, 0.3333, 0.2352], ["N", 0.6667, 0.6667, 0.2352], ["N", 0.8333, 1.0, 0.2352], ["N", 0.6667, 0.1667, 0.2352], ["N", 0.8333, 0.5, 0.2352], ["N", 0.0, 0.8333, 0.2352], ["N", 1.0, 0.3333, 0.2352], ["H", 0.3333, 1.0, 0.257], ["H", 0.1667, 0.1667, 0.257], ["H", 0.3333, 0.5, 0.257], ["H", 0.5, 0.8333, 0.257], ["H", 0.6667, 0.6667, 0.257], ["H", 0.6667, 0.1667, 0.257], ["H", 0.8333, 0.5, 0.257], ["H", 0.0, 0.8333, 0.257], ["H", 1.0, 0.3333, 0.257], ["O", 0.8738, 0.9604, 0.8593], ["O", 0.2789, 0.3607, 0.7957], ["O", 0.7992, 0.9234, 0.6885], ["Ti", 0.4229, 0.6377, 0.7183], ["La", 0.246, 0.2368, 0.928], ["Ti", 0.4952, 0.1205, 0.9369], ["O", 0.0677, 0.9455, 0.9103], ["O", 0.3847, 0.4448, 0.8474], ["Ti", 0.2692, 0.7886, 0.831], ["O", 0.2564, 0.6204, 0.6355], ["O", 0.3453, 0.4828, 0.9193], ["O", 0.8372, 0.3909, 0.9189], ["La", 0.5276, 0.4159, 0.8042], ["La", 0.6767, 0.4824, 0.9259], ["O", 0.0937, 0.6508, 0.8257], ["O", 0.4852, 0.9956, 0.7906], ["O", 0.6774, 0.3216, 0.6368], ["Ti", 0.8853, 0.0047, 0.8201], ["O", 0.1032, 0.3109, 0.7469], ["O", 0.1556, 0.8301, 0.9616], ["O", 0.7441, 0.2265, 0.7666], ["O", 0.4605, 0.2355, 0.9055], ["O", 0.3466, 0.9529, 0.915], ["O", 0.793, 0.5558, 0.817], ["Ti", 0.4809, 0.933, 0.8893], ["O", 0.8461, 0.2863, 0.823], ["O", 0.931, 0.4967, 0.8621], ["La", 0.6705, 0.2866, 0.725], ["La", 0.661, 0.6663, 0.6727], ["La", 0.118, 0.1147, 0.7665], ["O", 0.4957, 0.0088, 0.638], ["O", 0.0337, 0.6088, 0.6722], ["O", 0.356, 0.6012, 0.7583], ["Ti", 0.4681, 0.6351, 0.9383], ["O", 0.1209, 0.6966, 0.9195], ["O", 0.8428, 0.1631, 0.9611], ["Ti", 0.9983, 0.3358, 0.9406], ["Ti", 0.7104, 0.9273, 0.7239], ["La", 0.0292, 0.3971, 0.6612], ["O", 0.7405, 0.0175, 0.8069], ["O", 0.9245, 0.9017, 0.7968], ["O", 0.1407, 0.3214, 0.961], ["Ti", 0.8324, 0.9971, 0.9456], ["Ti", 0.0081, 0.7459, 0.6586], ["La", 0.0747, 0.6256, 0.7242], ["O", 0.6028, 0.4422, 0.7579], ["O", 0.6375, 0.4028, 0.8658], ["O", 0.2352, 0.7648, 0.7639], ["O", 0.3417, 0.6757, 0.9626], ["O", 0.0901, 0.9043, 0.7483], ["O", 0.1742, 0.3286, 0.6392], ["O", 0.004, 0.4662, 0.9632], ["O", 0.7317, 0.6838, 0.8574], ["Ti", 0.8519, 0.0144, 0.6551], ["Ti", 0.2063, 0.4445, 0.774], ["O", 0.4522, 0.9698, 0.9626], ["O", 0.4457, 0.5021, 0.7029], ["Ti", 0.9922, 0.0387, 0.8908], ["O", 0.8811, 0.0396, 0.7419], ["O", 0.3551, 0.1695, 0.7793], ["O", 0.3565, 0.2032, 0.8387], ["O", 0.5021, 0.1989, 0.6882], ["Ti", 0.9789, 0.5224, 0.9005], ["Ti", 0.7251, 0.5932, 0.7372], ["O", 0.2295, 0.9237, 0.8174], ["Ti", 0.6939, 0.1575, 0.8003], ["Ti", 0.9314, 0.2142, 0.7215], ["Ti", 0.52, 0.1788, 0.6517], ["La", 0.3084, 0.3018, 0.6747], ["O", 0.3735, 0.7303, 0.8114], ["O", 0.8111, 0.909, 0.9105], ["O", 0.3024, 0.7801, 0.8681], ["O", 0.9755, 0.8188, 0.6903], ["O", 0.578, 0.234, 0.8158], ["O", 0.1548, 0.1891, 0.8746], ["Ti", 0.0116, 0.7777, 0.9312], ["Ti", 0.3943, 0.0864, 0.8062], ["O", 0.8865, 0.646, 0.9016], ["O", 0.6677, 0.8497, 0.9607], ["O", 0.2355, 0.8614, 0.7017], ["O", 0.9218, 0.3767, 0.7131], ["O", 0.8513, 0.1717, 0.6382], ["O", 0.6211, 0.2825, 0.9587], ["Ti", 0.4856, 0.2197, 0.8658], ["O", 0.4182, 0.7659, 0.9156], ["O", 0.5024, 0.5028, 0.6406], ["O", 0.5242, 0.7763, 0.6919], ["O", 0.99, 0.9977, 0.6383], ["O", 0.8917, 0.618, 0.7516], ["O", 0.2051, 0.1284, 0.7115], ["O", 0.969, 0.9821, 0.9626], ["O", 0.5965, 0.6589, 0.9083], ["Ti", 0.6995, 0.7954, 0.8808], ["O", 0.7231, 0.5156, 0.7039], ["O", 0.1664, 0.8423, 0.6369], ["O", 0.86, 0.6727, 0.9573], ["O", 0.3401, 0.1524, 0.9593], ["O", 0.5212, 0.5278, 0.9611], ["O", 0.9862, 0.1567, 0.9182], ["La", 0.3476, 0.798, 0.6673], ["O", 0.8468, 0.6707, 0.6376], ["Ti", 0.7964, 0.5584, 0.8544], ["Ti", 0.2174, 0.2904, 0.8397], ["La", 0.0074, 0.7483, 0.791], ["O", 0.1324, 0.4061, 0.8461], ["O", 0.7323, 0.1035, 0.7122], ["Ti", 0.0065, 0.4413, 0.8279], ["O", 0.0094, 0.2104, 0.6883], ["O", 0.5712, 0.8416, 0.8704], ["O", 0.6983, 0.8625, 0.6371], ["O", 0.0558, 0.1605, 0.8161], ["O", 0.0735, 0.4696, 0.7898], ["O", 0.6818, 0.7298, 0.7295], ["O", 0.0903, 0.4435, 0.9079], ["La", 0.3291, 0.5816, 0.8759], ["Ti", 0.2987, 0.8046, 0.94], ["O", 0.5378, 0.8555, 0.7447], ["Ti", 0.1346, 0.9434, 0.7117], ["Ti", 0.4047, 0.805, 0.7738], ["O", 0.3664, 0.1833, 0.6372], ["O", 0.6035, 0.0764, 0.9129], ["O", 0.2542, 0.5948, 0.7024], ["O", 0.482, 0.0563, 0.8605]]}, "definitions": "The barrier for holes is the channel's valence edge less the insulator's, and that for electrons is the insulator's conduction edge less the channel's. By our own rule, the glass's valence edge passes over one filled level for every 20 anions, which in oxides usually puts it 0.2 to 0.7 eV under the highest, and with nitrogen can put it further. Its conduction edge passes over up to as many empty levels that are spread over fewer than ten atoms.", "run_times": ["r²SCAN and HSE06 on the channel's crystal (4 atoms): 11 s on 16 vCPUs (Intel Xeon).", "melt, quench and vibrations of the glass with PET-MAD, 6 runs (97 atoms): 1,391 to 2,574 s each on 4 vCPUs (AMD EPYC, Intel Xeon).", "r²SCAN relaxation of the glass in the DFT code, 6 runs (97 atoms): 139 to 538 s each on 16 vCPUs (AMD EPYC, Intel Xeon).", "levels of the glass in the DFT code, once with HSE06 and twice with dielectric-dependent PBE0, 6 runs (97 atoms): 231 to 970 s each on 16 vCPUs (AMD EPYC, Intel Xeon).", "melt and quench of the insulator on the channel with PET-MAD, 10 runs (291 atoms): 778 to 7,437 s each on 16 vCPUs (AMD EPYC, Intel Xeon).", "r²SCAN relaxation of the stack in the DFT code, 10 runs (381 atoms): 522 to 970 s each on 16 vCPUs (AMD EPYC, Intel Xeon)."]}